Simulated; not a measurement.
{"property": "migration barrier of a dopant or an impurity", "host": "Rh", "host_structure": "fcc", "guest": "Zr", "defect": "Zr on a site of Rh, paired with a vacancy of Rh", "definition": "The highest point of the lowest path that was found on which the guest can travel without end in at least one direction, counted from the defect's lowest form (a form is a relaxed local minimum). As for diffusion in equilibrium, the path needn't pass through that form, though a guest that starts there has to get out of it first. Only paths on which the vacancy stays within 3.9 Å of the guest's site count, so the path has any way that the vacancy needs round the guest as well as their exchange. It leaves out the energy to form the vacancy.", "method": "Plane-wave PAW DFT in our DFT code, on the host's r²SCAN lattice, with the supercell fixed and all atoms free. Forms were relaxed from many starts and joined by climbing-image elastic bands, in r²SCAN at 420 eV, in 108 sites with 2×2×2 k-points. In all it took 7 relaxations and 8 bands in r²SCAN. r²SCAN's barrier is from single points on the deciding structures, at 520 eV with 4×4×4 k-points. It has no spin polarisation. There is no zero-point, thermal, spin–orbit or added dispersion term.", "known_errors": "r²SCAN missed 10 measured activation energies of solutes in Cu and Al by 0.23 eV on average (at worst 0.56 too low). No other host was checked. The search can miss a lower form or path. A second one, with other random starts and twice the effort, moved 3 of 97 barriers by over 0.1 eV. VASP, on the same structures, came within 0.02 eV of 18 r²SCAN barriers of closed-shell defects in hosts with a gap, on average, and 0.11 at worst.", "migration_barrier_eV": {"r2SCAN": 1.92}, "r2SCAN_barrier_is_for_travel": "in all three dimensions", "highest_hop_in_which_the_guest_moves": {"top_over_the_lowest_form_eV": {"r2SCAN": 0.94}, "top_over_its_own_lower_end_in_r2SCAN_as_relaxed_eV": 0.96}, "diffusion_by_thermal_vacancies": {"about": "The activation energy is the formation energy, less the binding (positive if they attract), plus the migration barrier, all in r²SCAN.", "r2SCAN_vacancy_formation_eV": 1.81, "r2SCAN_binding_of_the_lowest_pair_eV": 0.16, "r2SCAN_activation_energy_eV": 3.57}, "directions": {"about": "These are r²SCAN's as relaxed, and those by extent count from form A. Directions and planes are in the conventional cell, and stand for their equivalents, which together may span more dimensions than one path does. All but the lowest had a lighter search, and so are upper bounds.", "r2SCAN_barriers_by_extent_of_travel_eV": {"in all three dimensions": 1.8}}, "path": {"about": "Structures and energies here are r²SCAN's as relaxed, before the final single points, and energies count from form A. A letter stands for all of a form's copies by symmetry, and a hop may be taken either way. Up to five of the lowest forms are listed, with those on the path. Other atoms than those named may lie well off their sites.", "forms": {"A": {"r2SCAN_energy_eV": 0.0, "is": "Zr on a site of Rh, with a site of Rh empty 2.7 Å from its own. Nearest to the guest are 11 Rh at 2.66 to 2.86 Å."}, "B": {"r2SCAN_energy_eV": 0.3, "is": "Zr on a site of Rh, with a site of Rh empty 3.8 Å from its own. Nearest to the guest are 12 Rh at 2.71 to 2.73 Å."}}, "hops": [{"hop": 1, "between": ["A", "B"], "largest_moves": "Rh by 2.6 Å", "r2SCAN_energies_along_it_eV": [0.0, 0.38, 1.38, 1.8, 1.35, 0.65, 0.3], "is_the_highest": true}, {"hop": 2, "between": ["A", "A"], "largest_moves": "Zr by 2.3 Å", "r2SCAN_energies_along_it_eV": [0.0, 0.23, 0.76, 0.96, 0.75, 0.23, 0.0]}], "a_sequence_of_hops_that_repeats": [1, 1, 2], "at_the_highest_saddle": "Nearest to the guest are 12 Rh at 2.66 to 2.89 Å."}, "r2SCAN_as_relaxed_by_sites_in_the_supercell_eV": {"108": 1.8}, "structures": {"about": "The cells are the host's r²SCAN ones. The atoms are those within 4.5 Å of the guest, in Å from it, as r²SCAN relaxed them. The saddle needn't lie beside the lowest form.", "space_group": "Fm-3m (225)", "conventional_cell_ang": [[3.8, 0.0, 0.0], [0.0, 3.8, 0.0], [0.0, 0.0, 3.8]], "supercell_ang": [[0.0, 0.0, 11.4], [11.4, 0.0, 0.0], [0.0, 11.4, 0.0]], "lowest_form": ["Zr 0.00 0.00 0.00", "Rh -0.12 1.80 -1.95", "Rh 1.80 -0.12 -1.95", "Rh 1.80 -0.12 1.95", "Rh -0.12 1.80 1.95", "Rh -2.04 1.79 0.00", "Rh 1.80 -2.04 0.00", "Rh -0.13 -2.04 -1.91", "Rh -2.04 -0.13 -1.91", "Rh -2.04 -0.13 1.91", "Rh -0.13 -2.04 1.91", "Rh -2.02 -2.02 0.00", "Rh 3.62 -0.10 0.00", "Rh -0.10 3.62 0.00", "Rh -0.13 -0.13 -3.79", "Rh -0.13 -0.13 3.79", "Rh -0.13 -3.92 0.00", "Rh -3.92 -0.13 0.00", "Rh 3.64 1.77 -1.88", "Rh 1.77 3.64 -1.88", "Rh 3.64 1.77 1.88", "Rh 1.77 3.64 1.88"], "highest_saddle": ["Zr 0.00 0.00 0.00", "Rh -0.08 1.82 1.94", "Rh -0.08 1.82 -1.94", "Rh 1.89 -1.94 0.00", "Rh -2.01 1.82 0.00", "Rh 1.80 -0.13 2.07", "Rh 1.80 -0.13 -2.07", "Rh -2.01 -0.11 1.91", "Rh -2.01 -0.11 -1.91", "Rh -0.08 -2.01 -1.91", "Rh -0.08 -2.01 1.91", "Rh -1.99 -2.01 0.00", "Rh 2.74 0.91 0.00", "Rh -0.07 3.64 0.00", "Rh -0.12 -0.11 3.81", "Rh -0.12 -0.11 -3.81", "Rh -0.08 -3.88 0.00", "Rh -3.90 -0.11 0.00", "Rh 1.80 3.67 1.89", "Rh 1.80 3.67 -1.89"]}, "warnings_in_any_run_including_those_set_aside": {"cutoff_below_recommended": "The cutoff of 420 eV is below the recommended 500 eV."}, "run_times": ["a stretch of the search, which is many r²SCAN relaxations and elastic bands, in our DFT code, 2 runs (107 atoms): 795 to 6,143 s each on 16 vCPUs (AMD EPYC).", "r²SCAN single point, at the higher cutoff and on the finer mesh, in our DFT code, 3 runs (107 atoms): 338 to 356 s each on 16 vCPUs (AMD EPYC).", "r²SCAN relaxation and single point of a cell without the pair, in our DFT code, 3 runs (107 to 108 atoms): 442 to 477 s each on 16 vCPUs (AMD EPYC)."]}